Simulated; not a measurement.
{"formula": "Dy2O3", "space_group": "Ia-3", "property": "relaxed structure and ground state", "method": {"name": "PBE", "program": "our DFT code", "in_general": "The crystal is relaxed with density functional theory in our DFT code, a plane-wave PAW code, using PBE, a GGA functional, with spin. DFT starts from a learned potential's guess (PET-MAD or PET-OMat) where that lies near the starting structure, and from the starting structure too where the guess goes far. A few collinear magnetic orders are tried wherever a moment survives, and the relaxation keeps the starting symmetry unless such an order lowers it. All this is at 0 K, for perfectly ordered crystals, without zero-point energy, spin–orbit coupling, a Hubbard U or long-range dispersion forces.", "caveats": ["Holding 4f in the core can leave false steps in formation energy against La and Lu, which keep it in the valence. We haven't measured them in PBE. A frozen 4f shell overstates the lanthanides' contraction. In our r²SCAN tests against measured cells, insulators' volumes were typically 2% too large with Pr or Nd and 1 to 2% too small with Dy to Tm, against 0.5% too large with Y, La or Lu.", "Our PAW files hold the 4f electrons of Dy in the core, as those of a trivalent ion, so its 4f moments and levels are left out unless a method treats that shell by name."]}, "notes": ["Dy is calculated as trivalent, with its 4f electrons held in the core, so their moment and levels are left out. Its PAW file is pslibrary's, regenerated by Quantum ESPRESSO 7.5's atomic code with an added f projector that was set by agreement with VASP.", "Holding 4f in the core can leave false steps in formation energy against La and Lu, which keep it in the valence. We haven't measured them in PBE. A frozen 4f shell overstates the lanthanides' contraction. In our r²SCAN tests against measured cells, insulators' volumes were typically 2% too large with Pr or Nd and 1 to 2% too small with Dy to Tm, against 0.5% too large with Y, La or Lu."], "values": {"volume_Å3_per_atom": 15.19, "density_g_per_cm3": 8.16, "formation_energy_eV_per_atom": -3.568, "band_gap_eV": 3.92, "least_direct_gap_eV": 3.94, "magnetic_order_without_4f_moments": "none"}, "structure": {"cell": {"a": 10.671}, "sites": [["Dy", "8a", 0, 0, 0], ["Dy", "24d", 0.2824, 0, 0.25], ["O", "48e", 0.0987, 0.1411, 0.6294]], "relaxed_in": "PBE", "starting_structure": "a calculated one from the Materials Project", "before_relaxation": {"space_group": "Ia-3", "cell": {"a": 10.665}, "sites": [["Dy", "8a", 0, 0, 0], ["Dy", "24d", 0.2821, 0, 0.25], ["O", "48e", 0.0989, 0.1411, 0.6293]]}}, "notes_on_the_results": {"notes": ["Relaxed Dy₂O₃: space group Ia-3, 40 atoms in the primitive cell, 15.19 Å³ per atom, 8.16 g/cm³", "Neighbours: Dy1 has 6 O at 2.30 Å [DyO₆ octahedron, angles 80 to 100°]. Dy2 has 6 O (2 at 2.26, 2 at 2.28 and 2 at 2.35 Å). O has 4 Dy at 2.26 to 2.35 Å. The shortest Dy–Dy distance is 3.54 Å.", "Formation energy: −3.568 eV per atom, from hcp Dy (space group P6_3/mmc) and O₂ molecules.", "Magnetism: no moments survive from a start with parallel spins. Dy's 4f moment is left out, since its 4f electrons are held in the core.", "Band gap (PBE): 3.92 eV, indirect, from a point near k = (0.4, 0, 0) to Γ. At their nearest, the two edges' k-points lie 0.24 Å⁻¹ apart. The least direct gap is 3.94 eV, at Γ. Here k is in the reciprocal axes of the conventional cell."]}, "run_times": {"this_calculation": ["The learned potential PET-OMat, first guess at the structure, which DFT may not use (40 atoms): 10 s on 4 vCPUs (Intel Xeon).", "Our DFT code, PBE single point, 2 runs (40 atoms): 12 s (4×4×4 k-mesh) and 19 s (3×3×3 k-mesh, spin-polarised) on 4 vCPUs (AMD EPYC).", "Our DFT code, PBE relaxation (40 atoms, 3×3×3 k-mesh, 5 steps): 23 s on 16 vCPUs (AMD EPYC).", "Our DFT code, PBE single point with band energies (40 atoms, 3×3×3 k-mesh, bands at 26 k-points): 15 s on 16 vCPUs (AMD EPYC).", "Our DFT code, PBE single point with band energies (40 atoms, 3×3×3 k-mesh, bands at 12 k-points): 21 s on 4 vCPUs (AMD EPYC).", "Together these used 14 vCPU-minutes."]}}